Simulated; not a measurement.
{"formula": "MgCdPtO4", "space_group": "Imma", "property": "refractive index and optical absorption", "method": {"name": "r²SCAN by independent particles, moved to HSE06's gap, without excitons, local fields, phonons or spin–orbit coupling", "program": "dft", "known_error": "In our tests on 54 crystals with direct gaps over 1.2 eV, it missed the refractive index measured below the gap by 3% on average, while Abbe numbers were about a quarter too high, and absorption near the edge was often only half the measured."}, "notes": ["If p, d or f levels of Pt form a band edge, spin–orbit coupling mixes them, which can brighten a weak or forbidden transition, though not one that parity forbids.", "If this gap lies between the filled and the empty d levels of Pt, excitations within that shell can absorb light far below it.", "The onsets share the error of HSE06's gap. We have no test on such crystals, and in our tests on nine compounds of Pd, Pt or Ir without moments, none an oxide, fluoride or chloride, HSE06 missed the measured gap by 0.3 eV on average, either way.", "Coordinates of k are in the reciprocal axes of the conventional cell.", "The remaining notes are on the crystal's structure and ground state.", "The gap of an oxide of Zn, Cd, In or tetravalent Sn in r²SCAN is often half the real one."], "values": {"refractive_index_at_long_wavelengths": 2.17, "electronic_permittivity": 4.73, "refractive_index_at_589_nm": 2.26, "refractive_index_at_589_nm_by_polarisation": {"along a": 2.14, "along b": 2.36, "along c": 2.26}, "birefringence_at_long_wavelengths": 0.2, "birefringence_at_589_nm": 0.22, "abbe_number": null, "onset_of_direct_absorption_at_1_per_μm_eV": 3.38, "onset_above_band_gap_eV": 0.7, "onset_of_direct_absorption_at_10_per_μm_eV": 4.2, "direct_absorption_at_589_nm_per_μm": 0, "efficiency_of_an_ideal_solar_cell_0.5_μm_thick_by_direct_absorption_percent": 1.7}, "structure": {"cell": {"a": 6.099, "b": 6.312, "c": 8.843}, "sites": [["Mg", "4c", 0.25, 0.25, 0.25], ["Cd", "4e", 0, 0.25, 0.6459], ["Pt", "4a", 0, 0, 0], ["O", "8h", 0, 0.035, 0.2282], ["O", "8i", 0.2119, 0.25, 0.0094]], "relaxed_in": "r²SCAN", "starting_structure": "a calculated one from the Alexandria database"}, "ground_state": {"method": "r²SCAN", "program": "dft", "energy_above_hull_meV_per_atom": 0, "magnetic_order": "none"}, "notes_on_the_results": {"notes": ["Every transition is moved up by 1.30 eV, which makes the least direct gap 2.67 eV, as in HSE06. That is also its band gap.", "The transition across r²SCAN's least direct gap, at the zone-boundary point k = (0, 0, 1), is forbidden or nearly so: its Kane energy 2|p|²/m is under 0.01 eV. The first transition at that point whose mean Kane energy is 1 eV or more lies 2.25 eV higher.", "Direct absorption that is under 1 per μm, but can still matter in a thick piece, begins at the least direct gap of 2.67 eV.", "The polarisations' onsets lie close together: their spread, from where one reaches 1 per μm to where all do, is 0.06 eV.", "Up to 10 eV, the mean ε₂, smoothed by 0.1 eV, has peaks of 7.5 at 7.2 eV and 3.9 at 8.0 eV.", "The mean index rises by 0.0657 from 656 to 486 nm, for an Abbe number of 19.1, which doesn't count, since the crystal absorbs at or near those wavelengths.", "Sunlight (AM1.5G) offers 4.3 mA/cm² above the band gap of 2.67 eV, of which a film 500 nm thick on a mirror, with no reflection at its front, absorbs 0.8. With only the radiative loss of a perfect absorber with that gap, a film's efficiency would be 1.7%."]}, "run_times": {"this_property": ["HSE06 single point with band energies (14 atoms, 108 k-points, bands at 3 k-points): 56 s on 16 vCPUs (Intel Xeon).", "r²SCAN single point with independent-particle optics (14 atoms, 5×5×5 k-mesh, 121 bands, k·p interpolation between the k-points): 1.9 min on 4 vCPUs (Intel Xeon).", "r²SCAN single point with independent-particle optics (14 atoms, 5×5×5 k-mesh, 1 k-point for the optics, 28 empty bands): 33 s on 4 vCPUs (Intel Xeon).", "Together these used 25 vCPU-minutes."]}}